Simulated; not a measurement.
{"material": "amorphous Hf₀.₆La₀.₄O₁.₅₄N₀.₁₇ on GaAs", "family": "amorphous insulators on silicon, germanium and other cubic channels", "design": {"channel": "GaAs", "host": "Hf", "guest": "La", "share": 0.4, "nitrogen": 0.1}, "what": "one cell of amorphous Hf₀.₆La₀.₄O₁.₅₄N₀.₁₇", "formula": "Hf21La14N6O54", "method": "Quenched from the melt with the learned potential PET-MAD, which also gave the vibrations, and relaxed with its cell in r²SCAN (our DFT code). The gap with vibrations is from one snapshot, so its difference from the gap at rest is noisy. A gap is at Γ. It passes over one filled level for every 20 anions, and up to as many empty ones that are spread over fewer than ten atoms. The optical permittivity is from r²SCAN in VASP.", "check_against_measurements": {"summary": "This method failed its check, against internal photoemission from one group on 12 channels and photoemission from seven groups on silicon. Between channels, a change in the insulator's conduction edge over the channel's valence edge was 0.68 eV off (root mean square), where 0.5 was allowed and predicting no change gives 0.70. A change of insulator was 0.69 eV off for electrons, against 0.64, and 0.87 for holes, against 0.92. Without silica, both were about twice as far off as predicting no change. Against internal photoemission, the conduction edges of insulators other than silica lay 0.5 eV too low on silicon, on average, and 0.5 eV too high on germanium. Barriers for holes were 0.7 eV too high on average, and Al₂O₃'s and HfO₂'s on silicon 0.9 to 2.3 eV too high. Nine of the alloy channels weren't compared, SiGe among them. The channel's gap, which the barrier for electrons subtracts, is unchecked, as are the density, the permittivity and the bonds.", "properties": {}}, "caveats": ["By our own rule, a cell is partly crystallised if its cations' strongest Bragg peak is over half a perfect crystal's. Glassy ones have 0.15 to 0.4 of it, and some lie between.", "The hybrid's gaps of these glasses can miss those of real films by about 2 eV either way. Silica's is 9.9 eV against a measured 8.9 (Afanas'ev and Stesmans, 2000)."], "quench_ps": 13.8, "partly_crystallised": false, "density_g_cm3": 8.047, "optical_permittivity_zz": 4.364, "gap_ev": {"r2scan": 3.567, "hse06": 4.411, "dielectric_dependent_pbe0": 4.979, "dielectric_dependent_pbe0_with_vibrations": 4.647}, "cations": {"Hf": {"anions_around": 5.952, "median_bond_angstrom": 2.102}, "La": {"anions_around": 7.357, "median_bond_angstrom": 2.521}}, "largest_force_left_ev_angstrom": 0.334, "structure_from_learned_potential": {"lattice_angstrom": [[11.213, 0.0, 0.0], [0.0, 11.213, 0.0], [0.0, 0.0, 11.213]], "sites_fractional": [["N", 0.3992, 0.9371, 0.4792], ["La", 0.1326, 0.9079, 0.8381], ["O", 0.5718, 0.4522, 0.297], ["O", 0.7738, 0.5311, 0.8398], ["Hf", 0.1847, 0.5857, 0.2962], ["Hf", 0.5993, 0.6339, 0.2957], ["N", 0.0876, 0.8894, 0.4393], ["N", 0.1747, 0.0869, 0.6858], ["O", 0.7898, 0.8434, 0.7899], ["O", 0.5546, 0.6162, 0.1221], ["Hf", 0.1001, 0.2106, 0.7984], ["O", 0.955, 0.2541, 0.1184], ["La", 0.4397, 0.4077, 0.1221], ["O", 0.4627, 0.0082, 0.0949], ["La", 0.4423, 0.0955, 0.3117], ["Hf", 0.0778, 0.8927, 0.1489], ["Hf", 0.3224, 0.1006, 0.0034], ["O", 0.5105, 0.8088, 0.651], ["Hf", 0.6045, 0.1156, 0.0364], ["N", 0.7425, 0.9889, 0.0516], ["La", 0.8232, 0.9686, 0.3438], ["Hf", 0.8639, 0.5485, 0.4708], ["O", 0.2604, 0.745, 0.9596], ["O", 0.5542, 0.2723, 0.674], ["O", 0.8023, 0.6995, 0.0725], ["O", 0.622, 0.0171, 0.4088], ["O", 0.9139, 0.0664, 0.5292], ["O", 0.6553, 0.0342, 0.6608], ["La", 0.1355, 0.2373, 0.2538], ["O", 0.873, 0.3958, 0.3652], ["Hf", 0.6478, 0.161, 0.537], ["O", 0.7178, 0.5137, 0.5611], ["N", 0.0821, 0.2408, 0.4687], ["O", 0.2238, 0.0726, 0.3678], ["O", 0.34, 0.9728, 0.8737], ["O", 0.1536, 0.3643, 0.7201], ["O", 0.9813, 0.0936, 0.8753], ["O", 0.1185, 0.4464, 0.1387], ["La", 0.3543, 0.6558, 0.6162], ["Hf", 0.1609, 0.4033, 0.5405], ["Hf", 0.0722, 0.761, 0.5663], ["Hf", 0.6876, 0.5759, 0.9954], ["O", 0.6303, 0.7316, 0.9242], ["O", 0.2164, 0.4271, 0.3643], ["O", 0.9691, 0.8819, 0.9983], ["La", 0.4289, 0.7963, 0.0785], ["O", 0.2542, 0.6974, 0.4156], ["Hf", 0.258, 0.8795, 0.3819], ["La", 0.4165, 0.9946, 0.6894], ["O", 0.5496, 0.8079, 0.2844], ["O", 0.5012, 0.5375, 0.7171], ["O", 0.0925, 0.6886, 0.1523], ["O", 0.8414, 0.4871, 0.1031], ["O", 0.9593, 0.3387, 0.8638], ["O", 0.7578, 0.2122, 0.9892], ["La", 0.9888, 0.5259, 0.7501], ["Hf", 0.9813, 0.4082, 0.0286], ["O", 0.4822, 0.1852, 0.9243], ["O", 0.5115, 0.2307, 0.4443], ["O", 0.9179, 0.6618, 0.6012], ["Hf", 0.9024, 0.2653, 0.4901], ["O", 0.9823, 0.042, 0.196], ["O", 0.2559, 0.8642, 0.2057], ["O", 0.317, 0.5941, 0.1723], ["O", 0.3344, 0.4241, 0.5845], ["Hf", 0.9184, 0.6536, 0.2044], ["La", 0.381, 0.3626, 0.7878], ["O", 0.9636, 0.4238, 0.5696], ["O", 0.7847, 0.2533, 0.624], ["O", 0.7699, 0.1901, 0.3873], ["O", 0.5261, 0.6545, 0.4609], ["O", 0.9246, 0.8224, 0.2383], ["La", 0.7437, 0.3289, 0.2231], ["O", 0.2158, 0.7993, 0.6719], ["Hf", 0.9008, 0.0958, 0.0325], ["O", 0.0111, 0.6065, 0.3603], ["La", 0.7139, 0.3229, 0.8112], ["O", 0.9953, 0.8819, 0.6729], ["O", 0.3217, 0.2152, 0.1566], ["O", 0.7749, 0.6239, 0.32], ["O", 0.6021, 0.4173, 0.9883], ["Hf", 0.7879, 0.8404, 0.9655], ["Hf", 0.5626, 0.8501, 0.4694], ["La", 0.5295, 0.4281, 0.515], ["Hf", 0.8188, 0.9402, 0.6434], ["O", 0.5797, 0.2112, 0.1785], ["Hf", 0.103, 0.0632, 0.5207], ["O", 0.1687, 0.0137, 0.0428], ["O", 0.3266, 0.4769, 0.9537], ["O", 0.2327, 0.2286, 0.9094], ["O", 0.1433, 0.5807, 0.5958], ["Hf", 0.2075, 0.5911, 0.0206], ["O", 0.0501, 0.5584, 0.9406], ["La", 0.6696, 0.6748, 0.6999], ["N", 0.7491, 0.8404, 0.5174]]}, "structure_after_r2scan": {"lattice_angstrom": [[11.051, 0.249, 0.004], [0.249, 11.399, -0.456], [0.004, -0.456, 10.901]], "sites_fractional": [["N", 0.376, 0.9305, 0.4739], ["La", 0.1084, 0.9043, 0.8413], ["O", 0.5829, 0.4651, 0.291], ["O", 0.7981, 0.5555, 0.8174], ["Hf", 0.1653, 0.5402, 0.3462], ["Hf", 0.6356, 0.6399, 0.2977], ["N", 0.1264, 0.8544, 0.4068], ["N", 0.1822, 0.0567, 0.6805], ["O", 0.8026, 0.8912, 0.7982], ["O", 0.5796, 0.6319, 0.1216], ["Hf", 0.1053, 0.1985, 0.7821], ["O", 0.9764, 0.2564, 0.0906], ["La", 0.4107, 0.3768, 0.1973], ["O", 0.4669, 0.0108, 0.1006], ["La", 0.4013, 0.0713, 0.3135], ["Hf", 0.1005, 0.9124, 0.2122], ["Hf", 0.3145, 0.0814, 0.0096], ["O", 0.5143, 0.8351, 0.6589], ["Hf", 0.6066, 0.1175, 0.0324], ["N", 0.7382, 0.9899, 0.076], ["La", 0.7818, 0.983, 0.3217], ["Hf", 0.8768, 0.5295, 0.4589], ["O", 0.3241, 0.6797, 0.9492], ["O", 0.4809, 0.1911, 0.6664], ["O", 0.8334, 0.6904, 0.0527], ["O", 0.5823, 0.0376, 0.4306], ["O", 0.9262, 0.0533, 0.4878], ["O", 0.7756, 0.1629, 0.6376], ["La", 0.1034, 0.2246, 0.2596], ["O", 0.913, 0.3622, 0.3636], ["Hf", 0.5975, 0.2025, 0.5246], ["O", 0.7048, 0.5904, 0.4836], ["N", 0.0861, 0.2218, 0.5023], ["O", 0.181, 0.0528, 0.3282], ["O", 0.3277, 0.9291, 0.8826], ["O", 0.1759, 0.3482, 0.7272], ["O", 0.9846, 0.0909, 0.8598], ["O", 0.0676, 0.4997, 0.1785], ["La", 0.3642, 0.6921, 0.7286], ["Hf", 0.2096, 0.357, 0.547], ["Hf", 0.066, 0.7437, 0.5431], ["Hf", 0.6893, 0.576, 0.97], ["O", 0.6383, 0.7465, 0.9199], ["O", 0.2454, 0.381, 0.357], ["O", 0.9614, 0.905, 0.9971], ["La", 0.4621, 0.803, 0.0612], ["O", 0.2371, 0.6584, 0.4788], ["Hf", 0.3061, 0.7907, 0.3792], ["La", 0.3963, 0.0172, 0.7023], ["O", 0.6374, 0.8195, 0.2994], ["O", 0.535, 0.5988, 0.6987], ["O", 0.1081, 0.7321, 0.1339], ["O", 0.8123, 0.4533, 0.0445], ["O", 0.9668, 0.3384, 0.8456], ["O", 0.7578, 0.1992, 0.9853], ["La", 0.0122, 0.5247, 0.7415], ["Hf", 0.982, 0.4105, 0.0184], ["O", 0.4718, 0.1501, 0.9147], ["O", 0.4653, 0.2658, 0.421], ["O", 0.9169, 0.6538, 0.6007], ["Hf", 0.8941, 0.2448, 0.502], ["O", 0.9625, 0.0628, 0.2093], ["O", 0.3092, 0.8553, 0.2145], ["O", 0.295, 0.5885, 0.2336], ["O", 0.3438, 0.4558, 0.6335], ["Hf", 0.9459, 0.675, 0.1954], ["La", 0.3988, 0.3484, 0.8241], ["O", 0.8783, 0.4025, 0.6023], ["O", 0.6356, 0.36, 0.6049], ["O", 0.7473, 0.2058, 0.3895], ["O", 0.4867, 0.6987, 0.4137], ["O", 0.9295, 0.8393, 0.2539], ["La", 0.7496, 0.3389, 0.2174], ["O", 0.1406, 0.7162, 0.7126], ["Hf", 0.906, 0.0865, 0.0311], ["O", 0.0049, 0.6385, 0.3803], ["La", 0.7508, 0.3387, 0.7867], ["O", 0.008, 0.8998, 0.6314], ["O", 0.3031, 0.199, 0.1649], ["O", 0.8118, 0.5748, 0.2764], ["O", 0.5903, 0.4375, 0.9078], ["Hf", 0.7929, 0.845, 0.973], ["Hf", 0.5594, 0.8652, 0.4782], ["La", 0.5117, 0.4859, 0.5117], ["Hf", 0.8394, 0.9841, 0.6456], ["O", 0.5758, 0.2308, 0.1713], ["Hf", 0.1105, 0.0261, 0.5059], ["O", 0.1654, 0.0067, 0.0674], ["O", 0.318, 0.4358, 0.0166], ["O", 0.2334, 0.2001, 0.9035], ["O", 0.0929, 0.4866, 0.5219], ["Hf", 0.2219, 0.5893, 0.0539], ["O", 0.0813, 0.5384, 0.9457], ["La", 0.7049, 0.7139, 0.6884], ["N", 0.7388, 0.8837, 0.5416]]}, "run_times": ["r²SCAN and HSE06 on the channel's crystal in our DFT code (8 atoms): 46 s on 16 vCPUs (Intel Xeon).", "melt, quench and vibrations of the glass with PET-MAD, 6 runs (95 atoms): 2,082 to 2,188 s each on 4 vCPUs (AMD EPYC).", "r²SCAN relaxation of the glass in our DFT code, 6 runs (95 atoms): 188 to 1,425 s each on 16 vCPUs (AMD EPYC, Intel Xeon).", "levels of the glass in our DFT code, once with HSE06 and twice with dielectric-dependent PBE0, 6 runs (95 atoms): 432 to 1,003 s each on 16 vCPUs (AMD EPYC, Intel Xeon).", "melt and quench of the insulator on the channel with PET-MAD, 10 runs (222 atoms): 527 to 1,521 s each on 16 vCPUs (AMD EPYC, Intel Xeon).", "r²SCAN relaxation of the stack in our DFT code, 10 runs (222 atoms): 292 to 665 s each on 16 vCPUs (AMD EPYC, Intel Xeon)."]}